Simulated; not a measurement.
{"formula": "BaTiGe2O7", "space_group": "C2", "property": "band gap under pressure", "method": {"name": "r²SCAN, from cells of slightly less and more volume with the shape and atoms relaxed, at 0 K", "program": "dft", "known_error": "In our tests of r²SCAN on nine mostly stiff crystals without moments, the gap's dE/d ln V was on average 1.0 eV from the measured one and its dE/dP 7 meV per GPa, though a soft crystal's error per GPa can be many times that."}, "notes": ["The remaining notes are on the crystal's structure and ground state.", "In a wide-gap oxide of Ti, V, Nb, Ta, Mo or W, the gap in r²SCAN is typically 0 to 15% below the measured edge of absorption, by our tests."], "caution": "Some of these results are doubtful; see the notes after them.", "structure": {"cell": {"a": 7.192, "b": 8.562, "c": 4.822, "beta": 97.46}, "sites": [["Ba", "2a", 0, 0, 0], ["Ti", "2a", 0, 0.5739, 0], ["Ge", "4c", 0.2195, 0.2576, 0.4371], ["O", "2b", 0, 0.1707, 0.5], ["O", "4c", 0.1369, 0.7589, 0.2498], ["O", "4c", 0.1584, 0.4238, 0.228], ["O", "4c", 0.189, 0.614, 0.7707]], "relaxed_in": "r²SCAN", "starting_structure": "a guess, made by putting other elements into a known structure and scaling its cell"}, "values": {"gap_slope_with_pressure_meV_per_GPa": 33.8, "gap_slope_with_log_volume_eV": -3.33, "least_direct_gap_slope_with_log_volume_eV": null, "hydrostatic_bulk_modulus_GPa": 98.5}, "ground_state": {"method": "r²SCAN", "program": "dft", "energy_above_hull_meV_per_atom": 111, "band_gap_eV": 3.25, "magnetic_order": "none"}, "notes_on_the_results": {"notes": ["With 2% less and more volume (steps of 0.02 in ln V), and the shape and atoms relaxed, the pressure changes by +1.95 and −1.99 GPa, which is a bulk modulus of 98.5 GPa. Each 1% of volume changes a by 0.21%, b by 0.67% and c by 0.14%, and the angles too.", "The r²SCAN gap changes by +70 meV when squeezed and by −64 meV when stretched, so dE/d ln V is −3.33 eV and dE/dP is 33.8 meV per GPa.", "The least direct gap changes by +86 meV when squeezed and by −100 meV when stretched. Those make no single slope. The squeezed side alone gives a dE/d ln V of −4.30 eV and the stretched side −5.02, and neither counts as a result."]}, "run_times": {"this_property": ["r²SCAN relaxation in a fixed cell, 9 runs (11 atoms, 288 k-points): from 13 s (4 steps) to 29 s (6 steps) on 16 vCPUs (AMD EPYC), summing to 3.0 min.", "r²SCAN single point with band energies, 3 runs (11 atoms, 64 k-points, bands at 44 k-points): 15 to 16 s each on 4 vCPUs (AMD EPYC), summing to 46 s.", "Together these used 51 vCPU-minutes."]}}